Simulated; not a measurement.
{"formula": "IrMoTe4", "space_group": "P1", "property": "Bader charges", "method": {"name": "r²SCAN+rVV10, with Bader's analysis of the density", "program": "our DFT code", "known_error": "In our tests on over 100 crystals, our DFT code's and VASP's mean charges of an element differed by 0.01 e in the median, and by about 0.3 e at most, in perchlorates, where our DFT code's match a calculation with all the electrons."}, "notes": ["Sites are numbered by element in the order of the structure's list, and are given only where an element's atoms differ by 0.05 e or more.", "A Bader charge is not an oxidation state: in a salt it's usually smaller, and in an alloy it also counts how the atoms share the space.", "Our own script averages the atoms' charges, and gives any maximum of the density on a bond between two like atoms of a non-metal or metalloid to those atoms.", "The values leave out spin–orbit coupling.", "The remaining notes are on the crystal's structure and ground state.", "The ground state's two gaps alone don't show whether spin–orbit coupling has inverted the bands."], "caution": "The crystal's structure or ground state is in some doubt; see the notes after the results.", "values": {"mean_charges_e": {"Ir": -0.43, "Mo": 0.77, "Te": -0.08}, "charges_of_unlike_sites_e": {"Ir1": -0.41, "Ir2": -0.46, "Te1": 0.03, "Te2": 0.04, "Te3": -0.14, "Te4": -0.18, "Te5": -0.17, "Te6": -0.18, "Te7": -0.03, "Te8": -0.03}, "mean_basin_volumes_Å3": {"Ir": 18.9, "Mo": 15.4, "Te": 30.9}}, "structure": {"cell": {"a": 6.291, "b": 7.169, "c": 7.432, "alpha": 74.89, "beta": 89.98, "gamma": 77.95}, "sites": [["Ir", "1a", 0, 0, 0], ["Ir", "1a", 0.0033, 0.9942, 0.5019], ["Mo", "1a", 0.6071, 0.0085, 0.2787], ["Mo", "1a", 0.6069, 0.0097, 0.7169], ["Te", "1a", 0.1601, 0.2007, 0.6973], ["Te", "1a", 0.1608, 0.1995, 0.2025], ["Te", "1a", 0.4169, 0.7816, 0.5555], ["Te", "1a", 0.434, 0.8069, 0.0486], ["Te", "1a", 0.6307, 0.2647, 0.9339], ["Te", "1a", 0.6639, 0.3, 0.4238], ["Te", "1a", 0.9495, 0.7275, 0.8199], ["Te", "1a", 0.9534, 0.7287, 0.3173]], "relaxed_in": "r²SCAN+rVV10", "starting_structure": "a calculated one from the Alexandria database"}, "ground_state": {"method": "r²SCAN+rVV10", "program": "our DFT code", "energy_above_hull_meV_per_atom": 60, "magnetic_order": "none"}, "notes_on_the_results": {"notes": ["The remaining notes are on the crystal's structure and ground state.", "The crystal's relaxation began in space group Cm with 6 atoms in the primitive cell, and didn't keep that symmetry.", "In r²SCAN+rVV10, a gap as narrow as this crystal's is often half the real one, or less."]}, "run_times": {"this_property": ["Our DFT code, r²SCAN+rVV10 single point with Bader charges (12 atoms, 144 k-points): 4.8 min on 4 vCPUs (Intel Xeon)."]}}